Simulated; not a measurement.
{"formula": "W0.938Cr0.062Te2", "space_group": "P6_3/mmc", "property": "random alloy", "of": {"alloy": "W1-xCrxTe2", "x": 0.062}, "method": {"name": "r²SCAN+rVV10 on a special quasirandom cell of 48 atoms, at 0 K and without the entropy of mixing; the gap is HSE06's without spin–orbit coupling, from that cell's highest filled level to its lowest empty one", "program": "The DFT code, and icet 4.0 for the arrangement", "known_error": "In our tests on 44 magnetic insulators of 3d metals, HSE06 missed the measured gap, mostly an edge of absorption, by 0.7 eV on average, and was usually too wide."}, "notes": ["The gap is that of one small arrangement, whose outermost levels may lie on a few atoms, so it can differ in a larger cell.", "In our tests two codes' mixing energies differed by up to 1.3 meV per atom, which here would be 0.07 eV in the interaction parameter.", "Without a U, r²SCAN's gap in a compound with moments on an open d shell can be several times too narrow, or missing.", "HSE06 can hold up the moments of an open d shell, and open a false gap in a compound that is really a metal, or make a real gap far too wide.", "r²SCAN+rVV10 can choose the wrong magnetic order for an end member, or give one to a crystal that really has none.", "Spin–orbit coupling is left out, though it is strong on W, and can change or remove the moments, and with them the order and any gap.", "The cell holds a single Cr atom, so it shows an isolated impurity and no clusters.", "The distances are means over each shared site's 6 nearest atoms.", "The formation energy is relative to bcc W, antiferromagnetic bcc Cr and trigonal Te."], "values": {"band_gap_eV": 0.65, "mixing_energy_meV_per_atom": 10.4, "interaction_parameter_eV_per_shared_site": 0.532, "formation_energy_eV_per_atom": -0.083, "net_spin_moment_μB_per_atom": 0.0, "mean_sizes_of_spin_moments_in_atomic_spheres_μB": {"W": 0.09, "Cr": 2.36}, "density_g_per_cm3": 9.27, "volume_Å3_per_atom": 25.72, "volume_above_vegards_law_percent": 0.0, "mean_nearest_neighbour_distances_Å": {"W–Te": 2.72, "Cr–Te": 2.68}}, "structure": {"cell": {"a": 3.544, "c": 14.19}, "sites": [[{"W": 0.938, "Cr": 0.062}, "2c", "1/3", "2/3", 0.25], ["Te", "4f", "1/3", "2/3", 0.6236]], "relaxed_in": "r²SCAN+rVV10", "starting_structure": "one between the relaxed WTe2 and CrTe2, both begun in the structure of WTe2, which is a calculated one from the Materials Project"}, "ground_state": {"method": "r²SCAN+rVV10", "program": "dft", "energy_above_hull_meV_per_atom": 49}, "notes_on_the_results": {"notes": ["By a learned potential, WTe2 would distort in this structure and gain 4 meV per atom. Its energy and volume leave that out, while the alloy's cell was free to distort, so the mixing energy may be too low, and the departure from Vegard's law may be the distortion's.", "Among measured and predicted phases the hull is of WTe2 (Pmn2_1), Cr5Te8 (C2/m) and Te, and lies 39 meV per atom below the end members in this structure, from which the mixing energy is taken.", "The cell's spins were started in the antiferromagnetic order that was found for CrTe2. No other start was tried, so a lower state may exist, and a real alloy's spins may be disordered. The mixing energy is taken from each end member's own lowest state, which for WTe2 has no moments.", "The structure is the supercell's average, in WTe2's symmetry, and the atoms lie up to 0.07 Å from its sites. A learned potential took the relaxation's first steps, and DFT finished it."]}, "run_times": {"this_property": ["r²SCAN+rVV10 single point, 2 runs (6 atoms): 9 s (72 k-points) and 11 s (98 k-points, spin-polarised) on 4 vCPUs (AMD EPYC).", "r²SCAN+rVV10 relaxation, 2 runs (6 atoms): 14 s (363 k-points, 4 steps) and 15 s (98 k-points, 7 steps) on 4 vCPUs (AMD EPYC).", "r²SCAN+rVV10 single point with band energies, 3 runs (6 atoms, 98 k-points): from 8 s (bands at 14 k-points) to 13 s (bands at 53 k-points) on 4 vCPUs (AMD EPYC), summing to 31 s.", "r²SCAN+rVV10+SOC single point with band energies (6 atoms, 72 k-points, bands at 9 k-points): 20 s on 4 vCPUs (AMD EPYC).", "r²SCAN+rVV10+SOC single point with band energies (6 atoms, 72 k-points, with a search for the band edges over many further k-points): 5 s on 16 vCPUs (AMD EPYC).", "The learned potential PET-OMat, first guess at the structure, which DFT may not use (6 atoms): 9 s on 4 vCPUs (Intel Xeon).", "r²SCAN+rVV10 single point, 12 runs (6 atoms): from 8 s (98 k-points, spin-polarised) to 15 s (324 k-points, spin-polarised, light settings) on 4 vCPUs (AMD EPYC), summing to 2.0 min.", "r²SCAN+rVV10 single point, 13 runs (spin-polarised): from 8 s (12 atoms, 162 k-points, light settings) to 3.6 min (48 atoms, 48 k-points) on 16 vCPUs (AMD EPYC), summing to 7.2 min.", "r²SCAN+rVV10 relaxation, 14 runs (spin-polarised): from 9 s (6 atoms, 300 k-points, 5 steps) to 3.6 min (24 atoms, 64 k-points, 17 steps) on 16 vCPUs (AMD EPYC), summing to 15 min.", "r²SCAN+rVV10 relaxation, 2 runs (6 atoms, spin-polarised): 9 s (98 k-points, 2 steps) and 25 s (128 k-points, 6 steps) on 4 vCPUs (AMD EPYC).", "r²SCAN+rVV10 single point with band energies, 8 runs (spin-polarised): from 43 s (24 atoms, 192 k-points, bands at 9 k-points) to 14 min (48 atoms, 48 k-points, bands at 117 k-points) on 16 vCPUs (AMD EPYC), summing to 31 min.", "The learned potential PET-OMat, relaxations of the shaken end members, with the choice of their supercell (48 atoms): 77 s on 4 vCPUs (Intel Xeon).", "icet and the learned potential PET-OMat, search for a special quasirandom structure, and its relaxation to start DFT from (48 atoms): 77 s on 4 vCPUs (Intel Xeon).", "r²SCAN+rVV10 relaxation, unconverged (48 atoms, 18 k-points, spin-polarised, 6 steps): 4.5 min on 16 vCPUs (AMD EPYC).", "HSE06 single point with band energies, 2 runs (48 atoms, 6 k-points, bands at 3 k-points, spin-polarised): 5.8 min each on 32 vCPUs (AMD EPYC).", "PBEsol+U single point, 2 runs (48 atoms, 4 k-points, spin-polarised): 21 to 39 s each on 16 vCPUs (AMD EPYC).", "PBEsol+U search for the lowest filling of the orbitals (48 atoms, 4 k-points, spin-polarised, light settings): 13 min on 16 vCPUs (AMD EPYC).", "Together these used 25 vCPU-hours.", "Of these, the runs added for a random alloy's supercell (methods run: r²SCAN+rVV10, a learned potential, HSE06, PBEsol+U) used 25 vCPU-hours.", "A calculation may also rest on runs that weren't added for it.", "Its runs, timed or not, include those on its pure end members."]}}